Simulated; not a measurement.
{"formula": "Bi12SnO20", "space_group": "I23", "property": "point defect", "of": {"defect": "interstitial Bi"}, "method": {"name": "HSE06 supercell at one k-point, with the atoms held where r²SCAN left them after a search in PBEsol, and corrected for its size", "program": "VASP 6.6.1, with our DFT code for the band gap and the permittivities, and pydefect 0.10.1 for the correction", "known_error": "This sort of defect wasn't checked systematically, but donors' levels deeper than 0.1 eV were 0.3 eV from measured ones on average, and anion vacancies' 0.5 eV."}, "notes": ["Charges from +3 to +1 were calculated, in a supercell of 66 atoms whose images lie 10.3 Å apart. There, at one mean-value k-point, away from Γ, VASP relaxed ten defect structures with PBEsol, and then, with r²SCAN, the best at each charge that the defect held. A relaxation stops, often at its first step in the second functional, once it is predicted to gain under 4 meV more in the first or 8 meV in the second, and that gain is counted. One that runs out of steps may have up to 50 meV left. The size correction (after Kumagai and Oba) uses a static permittivity of 39.", "Only its likeliest places were calculated, so a lower one may have been missed. Only the nearest neighbours are listed, so longer bonds may be left out.", "In such a compound of Bi, HSE06's gap may be too wide as well as too narrow, and the levels' depths err with it.", "The remaining notes are on the crystal's structure and ground state.", "With spin–orbit coupling a gap in r²SCAN is usually too narrow, so it needn't be nearer the real one than the gap without."], "caution": "Some of these results are doubtful; see the notes after them.", "structure": {"cell": {"a": 10.26}, "sites": [["Bi", "24f", 0.0153, 0.1767, 0.3198], ["Sn", "2a", 0, 0, 0], ["O", "8c", 0.1888, 0.1888, 0.1888], ["O", "8c", 0.3894, 0.3894, 0.3894], ["O", "24f", 0.0119, 0.3661, 0.7455]], "relaxed_in": "r²SCAN", "starting_structure": "a calculated one from the Materials Cloud three-dimensional crystals database, as copied in the data set Massive Atomic Diversity"}, "values": {"host_band_gap_eV": 3.52, "stable_charges": null, "transition_levels": [{"charges": "+3/+1", "above_valence_band_eV": 2.64, "below_conduction_band_eV": 0.88}, {"charges": "+1/0", "above_valence_band_eV": null, "below_conduction_band_eV": null}]}, "ground_state": {"method": "r²SCAN", "program": "our DFT code", "energy_above_hull_meV_per_atom": 16, "magnetic_order": "none"}, "notes_on_the_results": {"notes": ["VASP then ran HSE06 on four of the defect's structures and on the perfect cell, with the atoms held. Those are the states that were stable in r²SCAN or might become so, and the hybrid hasn't tested any other charge. The valence-band top is the perfect cell's highest level, moved by r²SCAN's step from its k-point to the true top, and the gap of 3.5 eV is HSE06's by our DFT code. These values leave out spin–orbit coupling, which narrows the ground state's gap by 0.28 eV.", "The study in r²SCAN has these doubts. No charge more negative than +1 was calculated. The defect may rearrange again to take more carriers, so which of those are stable isn't known. The hybrid ran only on its structures, so a level beside a charge of 0 isn't settled here either.", "As the Fermi level rises through the gap, the defect's charge seems to go from +3 to +1, then 0. (+3/+1) lies 2.64 eV above the valence-band top and 0.88 eV below the conduction-band bottom. It takes more than one electron at once (negative U), and there the charge +2 lies 0.24 eV higher. (+1/0) isn't settled: at a charge of 0, its electron might trap itself in so polar a crystal, and no distortion that would trap it was calculated. It isn't known whether the defect can turn negative.", "Counting from the valence-band top, the study from r²SCAN's energies, in the same gap, has (+3/+1) at 2.45 eV; (+1/0) not settled. Not all of that study's levels are settled.", "At a charge of +3, it has 4 O at 2.12 to 2.29 Å. At a charge of +1, it has 4 O at 2.29 to 2.40 Å, and one Bi atom has moved 1.2 Å away from it.", "At a charge of +3 at least one starting structure didn't settle, or rearranged the whole cell, and is left out. The search stops at a charge of +3, though the defect has more electrons to lose. So a level may be missing where the Fermi level is low.", "The remaining notes are on the crystal's structure and ground state.", "The ground state's band edges weren't searched for again with spin–orbit coupling, so its gap with that may be too wide.", "Without spin–orbit coupling, a wide gap in r²SCAN of an oxide of Bi is typically within about 10% of the measured edge of absorption."]}, "run_times": {"this_property": ["Our DFT code, r²SCAN single point (33 atoms, 5×5×5 k-mesh): 16 s on 16 vCPUs (AMD EPYC).", "Our DFT code, HSE06 single point with band energies (33 atoms, 3×3×3 k-mesh, bands at 1 k-point): 96 s on 16 vCPUs (AMD EPYC).", "Our DFT code, r²SCAN single point with band energies (33 atoms, 32 k-points, bands at 4 k-points): 24 s on 4 vCPUs (AMD EPYC).", "Our DFT code, r²SCAN DFPT Γ-point phonons, permittivity and Born charges with their ground state (33 atoms, 3×3×3 k-mesh, further k-points of its own for the field's response): 2.4 min on 16 vCPUs (AMD EPYC).", "pydefect, finite-size charge corrections, 25 runs: 2 to 7 s each on 4 vCPUs, summing to 82 s.", "Its runs, timed or not, include those on the perfect crystal, and the semilocal search for the defect's structures."]}}